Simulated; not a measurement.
{"formula": "Hf3SnO8", "space_group": "P2", "property": "surface energy and band edges", "of": {"face": "(0 0 1)", "terminations": ["2 O, with 2 Hf at 0.90 Å beneath it as cut", "2 O, with HfSn at 0.90 Å beneath it as cut"]}, "method": {"name": "r²SCAN on a slab, with HSE06 for the band edges that are marked so", "program": "dft", "known_error": "In our tests on ten faces, ionisation energies were on average 0.4 eV off in HSE06 and 0.8 in r²SCAN, and up to 1.1 and 1.7 too low (MgO), and seven faces' affinities 0.3 and 0.4 eV off on average, and up to 0.9 and 1.2; the surface energy is untested."}, "notes": ["The band edges are the crystal's own, and leave out the face's states in the gap, which either side may hold.", "The cut breaks 10.7 Hf–O (2.06 to 2.09 Å) and 3.6 Sn–O (2.06 Å) bonds per nm², for the two new faces together.", "The slab's two sides differ, so its energy and stress are their means, and any pair of numbers is in the order of the terminations.", "The slab is bare and stoichiometric. A learned potential (PET-OMat) chose its cut and starting positions, from which r²SCAN relaxed it, with its middle held. A reconstruction may have been missed.", "The values leave out spin–orbit coupling.", "The remaining notes are on the crystal's structure and ground state.", "The gap in r²SCAN is typically 20 to 30% too narrow, by our tests."], "values": {"mean_surface_energy_J_per_m2": 1.74, "ionisation_energy_eV": [7.52, 7.62], "electron_affinity_eV": [3.11, 3.2], "ionisation_energy_hse06_eV": [8.29, 8.38], "electron_affinity_hse06_eV": [2.78, 2.87], "filled_surface_states_above_valence_top_eV": 0.71, "empty_surface_states_below_conduction_bottom_eV": 0.45, "mean_tensile_surface_stress_averaged_over_directions_N_per_m": 0.4, "outer_atoms_move_out_from_slab_middle_A": [{"O": -0.07}, {"O": -0.08}]}, "structure": {"cell": {"a": 4.882, "b": 5.728, "c": 5.217, "beta": 90.51}, "sites": [["Hf", "1a", 0, 0, 0], ["Hf", "1b", 0, 0.6424, 0.5], ["Hf", "1c", 0.5, 0.4998, 0], ["Sn", "1d", 0.5, 0.1474, 0.5], ["O", "2e", 0.2208, 0.7115, 0.83], ["O", "2e", 0.231, 0.9239, 0.329], ["O", "2e", 0.2729, 0.4225, 0.3251], ["O", "2e", 0.2752, 0.2105, 0.8249]], "relaxed_in": "r²SCAN", "starting_structure": "a calculated one from the Materials Project", "slab": {"atoms": 36, "thickness_A": 15.7, "surface_cell": {"a": 4.88, "b": 5.73, "gamma": 90.0}}}, "ground_state": {"method": "r²SCAN", "program": "dft", "energy_above_hull_meV_per_atom": 34, "magnetic_order": "none"}, "run_times": {"this_property": ["The learned potential PET-OMat, first guess at the structure, which DFT may not use (12 atoms): 9 s on 4 vCPUs (AMD EPYC).", "The learned potential PET-OMat, screening and relaxations of candidate slabs, 5 runs (at most 128 atoms): from 1.7 min (1 face) to 7.6 min (13 faces) on 16 vCPUs (AMD EPYC), summing to 17 min.", "r²SCAN single point, 6 runs: from 19 s (24 atoms, 20 k-points, cell with vacuum) to 6.8 min (60 atoms, 88 k-points, cell with vacuum) on 16 vCPUs, summing to 14 min.", "r²SCAN single point, 8 runs: from 10 s (12 atoms, 100 k-points) to 5.6 min (60 atoms, 12 k-points, cell with vacuum) on 4 vCPUs, summing to 13 min.", "r²SCAN single point, 6 runs: from 24 s (36 atoms, 20 k-points, cell with vacuum) to 2.3 min (60 atoms, 84 k-points, cell with vacuum) on 16 vCPUs (AMD EPYC), summing to 5.2 min.", "r²SCAN single point (24 atoms, 9 k-points, cell with vacuum): 27 s on 4 vCPUs (AMD EPYC).", "r²SCAN relaxation in a fixed cell (24 atoms, 12 k-points, cell with vacuum, 5 steps): 30 s on 16 vCPUs (AMD EPYC).", "r²SCAN relaxation in a fixed cell (36 atoms, 12 k-points, cell with vacuum, 7 steps): 31 s on 16 vCPUs (AMD EPYC).", "r²SCAN single point with band energies (36 atoms, 20 k-points, bands at 38 k-points, cell with vacuum): 1.9 min on 16 vCPUs (AMD EPYC).", "r²SCAN single point with band energies (12 atoms, 36 k-points, bands at 1 k-point): 8 s on 4 vCPUs (AMD EPYC).", "HSE06 single point with band energies (12 atoms, 36 k-points, bands at 2 k-points): 15 s on 16 vCPUs (AMD EPYC).", "HSE06 single point (24 atoms, 9 k-points, cell with vacuum): 36 s on 16 vCPUs (AMD EPYC).", "r²SCAN single point with band energies (12 atoms, 54 k-points, bands at 1 k-point): 14 s on 4 vCPUs (Intel Xeon Platinum 8175M).", "Together these used 12 vCPU-hours.", "These runs were for 7 cuts of its faces together."]}}